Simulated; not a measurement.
{"formula": "SrNi", "space_group": "R-3m", "property": "relaxed structure and formation energy", "method": {"name": "r²SCAN+rVV10", "program": "dft", "known_error": "On layered crystals in our tests, it missed measured formation enthalpies by 0.08 eV per atom and volumes by 1.9% on average. Its competing phases and elements may have used any of our builds. Put on one zero, their energies agreed within 0.13 meV per atom in nine of ten, but about one magnetic run in fifty ended in another state."}, "notes": ["A learned potential took the relaxation's first steps, and DFT finished it. No distortion of lower symmetry was looked for, except any that an order of spins or orbitals brings, so the crystal may be unstable against one.", "The hull is built from a list of measured and predicted phases of these elements, in the same method. Most of those were relaxed by a learned potential and then loosely by DFT, which in a few left the potential's cell as it was.", "In our tests the cohesive energies of 22 transition metals missed by 0.4 eV per atom on average, and a compound carries its elements' errors in proportion.", "The states at the Fermi level are averaged over about 0.1 eV."], "caution": "Some of these results are doubtful; see the notes after them.", "structure": {"cell": {"a": 4.052, "c": 23.732}, "sites": [["Sr", "6c", 0, 0, 0.0844], ["Ni", "6c", 0, 0, 0.3332]], "relaxed_in": "r²SCAN+rVV10", "before_relaxation": {"source": "a calculated one from the Alexandria database", "space_group": "R-3m", "cell": {"a": 4.113, "c": 23.571}, "sites": [["Sr", "6c", 0, 0, 0.0853], ["Ni", "6c", 0, 0, 0.3332]]}}, "values": {"formation_energy_eV_per_atom": -0.012, "energy_above_hull_meV_per_atom": 8, "cohesive_energy_eV_per_atom": 3.44, "band_gap_eV": 0.0, "states_at_fermi_level_per_eV_per_atom": 0.44, "unenhanced_sommerfeld_coefficient_mJ_per_K2_per_mol_of_atoms": 1.04, "density_g_per_cm3": 4.32, "volume_Å3_per_atom": 28.12, "magnetic_order": "antiferromagnetic", "kind_of_order_is_decided_in_this_method": false, "net_moment_μB_per_formula_unit": 0.0, "dimensions_of_bonding": 2, "is_polar": false, "nearest_neighbours_Å": {"Ni–Ni": 2.34, "Sr–Ni": 3.08}, "neighbours": {"Sr": "6 Ni at 3.08 Å", "Ni": "3 Ni at 2.34 Å and 6 Sr at 3.08 Å"}, "lowest_mixture_of_other_formulas": [{"formula": "Sr2Ni3", "space_group": "P-3m1", "share_of_atoms": 0.833, "formation_energy_eV_per_atom": -0.024, "structure_is_from": "OQMD"}, {"formula": "Sr", "share_of_atoms": 0.167}], "energy_above_that_mixture_meV_per_atom": 8}, "notes_on_the_results": {"notes": ["The strongest bonds, judged by their lengths, form layers, and the shortest contact between those is Sr–Sr at 4.55 Å.", "The formation energy is relative to fcc Sr (ferromagnetic in r²SCAN+rVV10, unlike the real metal; the moments lower that metal by about 8 meV per Sr atom) and ferromagnetic fcc Ni.", "Another structure of this formula, one from OQMD in space group P6_3/mmc, is level with the crystal, and has nearly the same volume.", "The magnetic order is undecided, since the lowest states are too close to rank with confidence. DFT often gives a metal weak moments that the real one lacks, so this one's may not be real."]}, "run_times": {"relaxation_and_ground_state": ["The learned potential PET-OMat, first guess at the structure, which DFT may not use (4 atoms): 8 s on 4 vCPUs (Intel Xeon).", "r²SCAN+rVV10 single point, 7 runs: from 6 s (4 atoms, 100 k-points, spin-polarised) to 21 s (8 atoms, 169 k-points, spin-polarised, light settings) on 4 vCPUs (Intel Xeon), summing to 92 s.", "r²SCAN+rVV10 single point, 4 runs (8 atoms, 196 k-points, spin-polarised, light settings): 5 to 9 s each on 16 vCPUs (AMD EPYC), summing to 26 s.", "r²SCAN+rVV10 relaxation, 3 runs (spin-polarised): from 11 s (4 atoms, 392 k-points, 7 steps) to 38 s (8 atoms, 1,024 k-points, 5 steps) on 16 vCPUs, summing to 66 s.", "r²SCAN+rVV10 single point with band energies (8 atoms, 1,024 k-points, bands at 111 k-points, spin-polarised): 24 s on 16 vCPUs (AMD EPYC).", "Together these used 38 vCPU-minutes."]}}